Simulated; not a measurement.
{"formula": "CaOsBr6", "space_group": "C2/m", "property": "effective masses", "method": {"name": "r²SCAN+rVV10 without spin–orbit coupling or phonons, as the bare bands' conductivity masses, averaged over each edge's carriers at 300 K", "program": "The DFT code and BoltzTraP2 26.3.1"}, "notes": ["A carrier's mass is the harmonic mean over directions.", "The distance to the next band is the least at one k-point, among the states within 0.1 eV of the edge.", "The moments are held in their order, which a real crystal may have lost at 300 K. Another order, even of nearly the same energy, can halve or double a heavy mass.", "Values are capped at 50 mₑ. A heavier mass is only rough, and the interpolation's noise can make it far too light.", "The remaining notes are on the crystal's structure and ground state.", "The ground state's two gaps alone don't show whether spin–orbit coupling has inverted the bands.", "Without a U, the gap in r²SCAN+rVV10 of a compound with moments on an open d shell can be several times too narrow.", "With spin–orbit coupling a gap in r²SCAN+rVV10 is usually too narrow, unless the bands are inverted, so it needn't be nearer the real one than the gap without.", "The magnetic orders were compared without spin–orbit coupling, which is strong on Os, and can change which is lowest.", "r²SCAN+rVV10 can choose the wrong magnetic order, or give one to a crystal that really has none."], "caution": "Some of these results are doubtful; see the notes after them.", "values": {"electron_mass_mₑ": 11, "electron_masses_by_direction_mₑ": {"at 3° from c": 6.2, "at 3° from the normal to the bc plane": 11, "along b": "over 50"}, "electron_density_of_states_mass_mₑ": 7.5, "effective_density_of_conduction_states_at_300_K_per_cm3": 5.1e+20, "distance_to_the_next_conduction_band_of_its_spin_eV": 0.0, "hole_mass_mₑ": 2.8, "hole_masses_by_direction_mₑ": {"at 5° from c": 1.3, "along b": 6.4, "at 5° from the normal to the bc plane": 8.9}, "hole_density_of_states_mass_mₑ": 3.3, "effective_density_of_valence_states_at_300_K_per_cm3": 1.5e+20, "distance_to_the_next_valence_band_of_its_spin_eV": 0.41}, "structure": {"cell": {"a": 8.176, "b": 10.551, "c": 6.846, "beta": 111.19}, "sites": [["Ca", "2a", 0, 0, 0], ["Os", "2c", 0, 0, 0.5], ["Br", "4i", 0.2698, 0, 0.4109], ["Br", "8j", 0.1342, 0.1696, 0.7654]], "relaxed_in": "r²SCAN+rVV10", "starting_structure": "a calculated one from the Alexandria database"}, "ground_state": {"method": "r²SCAN+rVV10", "program": "dft", "energy_above_hull_meV_per_atom": 71, "magnetic_order": "antiferromagnetic", "kind_of_order_is_decided_in_this_method": false}, "notes_on_the_results": {"notes": ["Spin–orbit coupling, which is left out, takes much of r²SCAN+rVV10's gap, so the real masses may be far from these, and even several times lighter.", "Electrons: 6.19 mₑ at 3° from c, 11.2 at 3° from the normal to the bc plane and 73 along b, with a harmonic mean of 11.4. Their density-of-states mass, with all bands and valleys, is 7.46 mₑ. At the edge's own wavevector, the next band of its spin lies 0.04 eV higher. Among the states within 0.1 eV of the edge, that vertical distance falls to zero.", "The gap of these bands, 0.47 eV, is well under HSE06's, 1.51, so their edges may be other states than the real ones, or have other shapes.", "The magnetic cell is twice as large as the crystal's primitive cell. That folds the bands, so the next band can be the same one, brought from another wavevector.", "The remaining notes are on the crystal's structure and ground state.", "Started from a learned potential's guess instead, DFT relaxes the crystal into another form, with space group P-31m and 31.50 Å³ per atom, which is 16 meV per atom lower, and which the energy above the hull doesn't count.", "By the formula's charges, its Os has four 5d electrons, and in an octahedron spin–orbit coupling usually leaves such an ion with no moment (J = 0). So the real crystal may well have no moments on Os, and no order of them. In our tests K₂OsBr₆ and Ba₂YIrO₆ kept their moments even with the coupling, though both are really non-magnetic (Warzanowski et al., doi:10.1103/PhysRevB.108.125120, 2023; and Hammerath et al., arXiv:1707.06027, 2017)."], "on_the_method": {"known_error": "We have no test on magnets or on bands as narrow as its electrons', whose masses depend strongly on the functional, and whose real carriers often hop as small polarons."}}, "run_times": {"this_property": ["r²SCAN+rVV10 single point with band energies, 5 runs (16 atoms, 72 k-points, spin-polarised): from 29 s (bands at 26 k-points) to 1.7 min (bands at 320 k-points) on 16 vCPUs (Intel Xeon), summing to 5.1 min.", "BoltzTraP2, band interpolation and Boltzmann transport (16 atoms, 8 bands, 175 irreducible k-points): 4 s on 4 vCPUs (AMD EPYC).", "Together these used 82 vCPU-minutes."]}}